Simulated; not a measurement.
{"material": "amorphous Al₀.₆Ta₀.₄O₁.₉ on 4H-SiC", "family": "amorphous insulators on GaN and silicon carbide", "design": {"channel": "4H-SiC", "host": "Al", "guest": "Ta", "share": 0.4, "nitrogen": 0}, "what": "one periodic stack of amorphous Al₀.₆Ta₀.₄O₁.₉ and 4H-SiC(0001), with two interfaces", "formula": "Al22Ta14C120H24O80Si120", "method": "Quenched from the melt with the learned potential PET-MAD, and partly relaxed in r²SCAN with the channel's inner planes held. The barriers use this stack's line-up, HSE06 edges for the channel, and dielectric-dependent PBE0 edges for the vibrating glass. The channel is two mirrored halves, whose backs are capped with hydrogen and face each other across a gap.", "check_against_measurements": {"summary": "Barriers for holes were compared with 18 photoemission values from three groups, mostly of simple oxides on GaN. A change of insulator within one group's values was 0.63 eV off, against 1.03 eV for predicting no change, but among the metal oxides alone it was hardly better than predicting no change. Barriers for electrons failed the same check (1.6 eV off, no better than no change), and oxynitrides, the interface's own dipole and the other properties are unchecked.", "properties": {"barrier for holes": {"bar": "missed, with an error in a change of 0.63 eV, where 0.5 was allowed and predicting no change gives 1.03", "least_change_taken_as_resolved": "0.65 eV"}}, "failed": {"barrier for electrons": "an error in a change of 1.63 eV, against a bar of 0.50 and 1.60 for predicting no change"}}, "known_limit": "Against 12 measured cases on GaN and SiC, ten of this method's conduction edges were within about 0.8 eV, as often high as low. MgO's was about 3 eV too low, and that of an oxide of Al and Ti 1.5 eV too high. So a change in the barrier for electrons between insulators was no better than predicting none.", "caveats": ["By our own rule, a cell is partly crystallised if its cations' strongest Bragg peak is over half a perfect crystal's. Glassy ones have 0.15 to 0.4 of it, and some lie between.", "The hybrid's gaps of these glasses can miss those of real films by about 2 eV either way. Silica's is 9.9 eV against a measured 8.9 (Afanas'ev and Stesmans, 2000), and MgO's barriers on GaN are 2.3 eV for holes and 0.1 for electrons, against a measured 1.2 and 2.8 (Supardan and colleagues, 2019)."], "against_photoemission": "This very pair wasn't compared. In the check's Al₂O₃ on 4H-SiC, the insulator's conduction edge over the channel's valence edge is 0.82 eV below one group's measured value, and the barrier for holes is 0.71 eV above one group's measured value. This design may miss by another amount.", "quench_ps": 14.1, "partly_crystallised": false, "strongest_bragg_peak_of_the_cations": 0.307, "barriers_ev": {"electrons": 0.417, "holes": 2.934}, "r2scan_gap_at_one_k_point_ev": 1.605, "largest_force_left_ev_angstrom": 0.093, "structure_from_learned_potential": {"lattice_angstrom": [[9.228, 5.328, 0.0], [-9.228, 5.328, 0.0], [0.0, 0.0, 45.142]], "sites_fractional": [["Si", 0.0048, 0.5002, 0.6103], ["Si", 0.1661, 0.8412, 0.6094], ["Si", 0.9977, 0.0009, 0.6072], ["Si", 0.1683, 0.3383, 0.6081], ["Si", 0.338, 0.6695, 0.6044], ["Si", 0.3341, 0.1709, 0.6073], ["Si", 0.501, 0.498, 0.607], ["Si", 0.6657, 0.8345, 0.6075], ["Si", 0.4991, 0.0014, 0.607], ["Si", 0.6644, 0.3307, 0.6081], ["Si", 0.8335, 0.6678, 0.6082], ["Si", 0.8317, 0.1688, 0.6065], ["C", 0.1666, 0.6702, 0.5952], ["C", 0.3333, 0.0029, 0.5936], ["C", 0.1662, 0.1696, 0.5938], ["C", 0.3346, 0.5002, 0.5926], ["C", 0.502, 0.8369, 0.5922], ["C", 0.501, 0.333, 0.5927], ["C", 0.6662, 0.6678, 0.5937], ["C", 0.8319, 0.001, 0.5936], ["C", 0.6653, 0.1666, 0.5929], ["C", 0.8355, 0.4988, 0.5954], ["C", 0.9994, 0.8349, 0.5932], ["C", 0.0005, 0.3351, 0.5936], ["Si", 0.1655, 0.6672, 0.5522], ["Si", 0.3331, 0.0004, 0.5517], ["Si", 0.1666, 0.1673, 0.5517], ["Si", 0.3335, 0.4994, 0.5511], ["Si", 0.5007, 0.8342, 0.5509], ["Si", 0.5002, 0.3329, 0.5513], ["Si", 0.6666, 0.6669, 0.5517], ["Si", 0.8331, 0.9999, 0.5515], ["Si", 0.6662, 0.1668, 0.5513], ["Si", 0.8341, 0.4995, 0.5525], ["Si", 0.0, 0.8335, 0.5517], ["Si", 0.0001, 0.334, 0.5517], ["C", 0.1667, 0.5, 0.5375], ["C", 0.3333, 0.8333, 0.5375], ["C", 0.1667, 1.0, 0.5375], ["C", 0.3333, 0.3333, 0.5375], ["C", 0.5, 0.6667, 0.5375], ["C", 0.5, 0.1667, 0.5375], ["C", 0.6667, 0.5, 0.5375], ["C", 0.8333, 0.8333, 0.5375], ["C", 0.6667, 1.0, 0.5375], ["C", 0.8333, 0.3333, 0.5375], ["C", 0.0, 0.6667, 0.5375], ["C", 0.0, 0.1667, 0.5375], ["Si", 0.1667, 0.5, 0.4955], ["Si", 0.3333, 0.8333, 0.4955], ["Si", 0.1667, 1.0, 0.4955], ["Si", 0.3333, 0.3333, 0.4955], ["Si", 0.5, 0.6667, 0.4955], ["Si", 0.5, 0.1667, 0.4955], ["Si", 0.6667, 0.5, 0.4955], ["Si", 0.8333, 0.8333, 0.4955], ["Si", 0.6667, 1.0, 0.4955], ["Si", 0.8333, 0.3333, 0.4955], ["Si", 0.0, 0.6667, 0.4955], ["Si", 0.0, 0.1667, 0.4955], ["C", 0.1667, 0.6667, 0.4815], ["C", 0.3333, 0.0, 0.4815], ["C", 0.1667, 0.1667, 0.4815], ["C", 0.3333, 0.5, 0.4815], ["C", 0.5, 0.8333, 0.4815], ["C", 0.5, 0.3333, 0.4815], ["C", 0.6667, 0.6667, 0.4815], ["C", 0.8333, 0.0, 0.4815], ["C", 0.6667, 0.1667, 0.4815], ["C", 0.8333, 0.5, 0.4815], ["C", 0.0, 0.8333, 0.4815], ["C", 0.0, 0.3333, 0.4815], ["Si", 0.1667, 0.6667, 0.4397], ["Si", 0.3333, 0.0, 0.4397], ["Si", 0.1667, 0.1667, 0.4397], ["Si", 0.3333, 0.5, 0.4397], ["Si", 0.5, 0.8333, 0.4397], ["Si", 0.5, 0.3333, 0.4397], ["Si", 0.6667, 0.6667, 0.4397], ["Si", 0.8333, 0.0, 0.4397], ["Si", 0.6667, 0.1667, 0.4397], ["Si", 0.8333, 0.5, 0.4397], ["Si", 0.0, 0.8333, 0.4397], ["Si", 0.0, 0.3333, 0.4397], ["C", 1.0, 0.5, 0.4259], ["C", 0.1667, 0.8333, 0.4259], ["C", 0.0, 0.0, 0.4259], ["C", 0.1667, 0.3333, 0.4259], ["C", 0.3333, 0.6667, 0.4259], ["C", 0.3333, 0.1667, 0.4259], ["C", 0.5, 0.5, 0.4259], ["C", 0.6667, 0.8333, 0.4259], ["C", 0.5, 1.0, 0.4259], ["C", 0.6667, 0.3333, 0.4259], ["C", 0.8333, 0.6667, 0.4259], ["C", 0.8333, 0.1667, 0.4259], ["Si", 1.0, 0.5, 0.384], ["Si", 0.1667, 0.8333, 0.384], ["Si", 0.0, 0.0, 0.384], ["Si", 0.1667, 0.3333, 0.384], ["Si", 0.3333, 0.6667, 0.384], ["Si", 0.3333, 0.1667, 0.384], ["Si", 0.5, 0.5, 0.384], ["Si", 0.6667, 0.8333, 0.384], ["Si", 0.5, 1.0, 0.384], ["Si", 0.6667, 0.3333, 0.384], ["Si", 0.8333, 0.6667, 0.384], ["Si", 0.8333, 0.1667, 0.384], ["C", 0.1667, 0.6667, 0.37], ["C", 0.3333, 0.0, 0.37], ["C", 0.1667, 0.1667, 0.37], ["C", 0.3333, 0.5, 0.37], ["C", 0.5, 0.8333, 0.37], ["C", 0.5, 0.3333, 0.37], ["C", 0.6667, 0.6667, 0.37], ["C", 0.8333, 0.0, 0.37], ["C", 0.6667, 0.1667, 0.37], ["C", 0.8333, 0.5, 0.37], ["C", 0.0, 0.8333, 0.37], ["C", 0.0, 0.3333, 0.37], ["H", 0.1667, 0.6667, 0.3463], ["H", 0.3333, 0.0, 0.3463], ["H", 0.1667, 0.1667, 0.3463], ["H", 0.3333, 0.5, 0.3463], ["H", 0.5, 0.8333, 0.3463], ["H", 0.5, 0.3333, 0.3463], ["H", 0.6667, 0.6667, 0.3463], ["H", 0.8333, 0.0, 0.3463], ["H", 0.6667, 0.1667, 0.3463], ["H", 0.8333, 0.5, 0.3463], ["H", 0.0, 0.8333, 0.3463], ["H", 0.0, 0.3333, 0.3463], ["Si", 0.9983, 0.5039, 0.9994], ["Si", 0.1686, 0.8412, 0.0004], ["Si", 0.0061, 0.0035, 0.9998], ["Si", 0.1698, 0.3415, 0.9999], ["Si", 0.338, 0.6709, 0.0013], ["Si", 0.3381, 0.1745, 0.9986], ["Si", 0.4959, 0.5006, 0.0019], ["Si", 0.6687, 0.8295, 0.0003], ["Si", 0.5026, 0.0003, 0.9987], ["Si", 0.663, 0.3399, 0.9984], ["Si", 0.8373, 0.6701, 0.0015], ["Si", 0.8355, 0.168, 0.9987], ["C", 0.1681, 0.6702, 0.0127], ["C", 0.3378, 0.0053, 0.0131], ["C", 0.169, 0.1725, 0.0131], ["C", 0.3325, 0.504, 0.0155], ["C", 0.5048, 0.8358, 0.0144], ["C", 0.4997, 0.3368, 0.0152], ["C", 0.6675, 0.6662, 0.0145], ["C", 0.835, 0.0005, 0.0125], ["C", 0.6689, 0.1708, 0.0118], ["C", 0.8339, 0.5016, 0.0139], ["C", 0.0024, 0.8375, 0.0152], ["C", 0.9996, 0.3361, 0.0128], ["Si", 0.1666, 0.6672, 0.0554], ["Si", 0.3345, 0.0014, 0.0552], ["Si", 0.1675, 0.1679, 0.0553], ["Si", 0.333, 0.5002, 0.0565], ["Si", 0.5011, 0.8338, 0.0559], ["Si", 0.4999, 0.3335, 0.056], ["Si", 0.6667, 0.6665, 0.0561], ["Si", 0.8334, 0.0, 0.0553], ["Si", 0.6669, 0.1676, 0.0547], ["Si", 0.8331, 0.4998, 0.0557], ["Si", 0.0007, 0.8344, 0.0562], ["Si", 0.9995, 0.3337, 0.0553], ["C", 0.1667, 0.5, 0.0696], ["C", 0.3333, 0.8333, 0.0696], ["C", 0.1667, 1.0, 0.0696], ["C", 0.3333, 0.3333, 0.0696], ["C", 0.5, 0.6667, 0.0696], ["C", 0.5, 0.1667, 0.0696], ["C", 0.6667, 0.5, 0.0696], ["C", 0.8333, 0.8333, 0.0696], ["C", 0.6667, 1.0, 0.0696], ["C", 0.8333, 0.3333, 0.0696], ["C", 0.0, 0.6667, 0.0696], ["C", 0.0, 0.1667, 0.0696], ["Si", 0.1667, 0.5, 0.1116], ["Si", 0.3333, 0.8333, 0.1116], ["Si", 0.1667, 1.0, 0.1116], ["Si", 0.3333, 0.3333, 0.1116], ["Si", 0.5, 0.6667, 0.1116], ["Si", 0.5, 0.1667, 0.1116], ["Si", 0.6667, 0.5, 0.1116], ["Si", 0.8333, 0.8333, 0.1116], ["Si", 0.6667, 1.0, 0.1116], ["Si", 0.8333, 0.3333, 0.1116], ["Si", 0.0, 0.6667, 0.1116], ["Si", 0.0, 0.1667, 0.1116], ["C", 0.1667, 0.6667, 0.1255], ["C", 0.3333, 0.0, 0.1255], ["C", 0.1667, 0.1667, 0.1255], ["C", 0.3333, 0.5, 0.1255], ["C", 0.5, 0.8333, 0.1255], ["C", 0.5, 0.3333, 0.1255], ["C", 0.6667, 0.6667, 0.1255], ["C", 0.8333, 0.0, 0.1255], ["C", 0.6667, 0.1667, 0.1255], ["C", 0.8333, 0.5, 0.1255], ["C", 0.0, 0.8333, 0.1255], ["C", 0.0, 0.3333, 0.1255], ["Si", 0.1667, 0.6667, 0.1673], ["Si", 0.3333, 0.0, 0.1673], ["Si", 0.1667, 0.1667, 0.1673], ["Si", 0.3333, 0.5, 0.1673], ["Si", 0.5, 0.8333, 0.1673], ["Si", 0.5, 0.3333, 0.1673], ["Si", 0.6667, 0.6667, 0.1673], ["Si", 0.8333, 0.0, 0.1673], ["Si", 0.6667, 0.1667, 0.1673], ["Si", 0.8333, 0.5, 0.1673], ["Si", 0.0, 0.8333, 0.1673], ["Si", 0.0, 0.3333, 0.1673], ["C", 1.0, 0.5, 0.1812], ["C", 0.1667, 0.8333, 0.1812], ["C", 0.0, 0.0, 0.1812], ["C", 0.1667, 0.3333, 0.1812], ["C", 0.3333, 0.6667, 0.1812], ["C", 0.3333, 0.1667, 0.1812], ["C", 0.5, 0.5, 0.1812], ["C", 0.6667, 0.8333, 0.1812], ["C", 0.5, 1.0, 0.1812], ["C", 0.6667, 0.3333, 0.1812], ["C", 0.8333, 0.6667, 0.1812], ["C", 0.8333, 0.1667, 0.1812], ["Si", 1.0, 0.5, 0.2231], ["Si", 0.1667, 0.8333, 0.2231], ["Si", 0.0, 0.0, 0.2231], ["Si", 0.1667, 0.3333, 0.2231], ["Si", 0.3333, 0.6667, 0.2231], ["Si", 0.3333, 0.1667, 0.2231], ["Si", 0.5, 0.5, 0.2231], ["Si", 0.6667, 0.8333, 0.2231], ["Si", 0.5, 1.0, 0.2231], ["Si", 0.6667, 0.3333, 0.2231], ["Si", 0.8333, 0.6667, 0.2231], ["Si", 0.8333, 0.1667, 0.2231], ["C", 0.1667, 0.6667, 0.2371], ["C", 0.3333, 0.0, 0.2371], ["C", 0.1667, 0.1667, 0.2371], ["C", 0.3333, 0.5, 0.2371], ["C", 0.5, 0.8333, 0.2371], ["C", 0.5, 0.3333, 0.2371], ["C", 0.6667, 0.6667, 0.2371], ["C", 0.8333, 0.0, 0.2371], ["C", 0.6667, 0.1667, 0.2371], ["C", 0.8333, 0.5, 0.2371], ["C", 0.0, 0.8333, 0.2371], ["C", 0.0, 0.3333, 0.2371], ["H", 0.1667, 0.6667, 0.2608], ["H", 0.3333, 0.0, 0.2608], ["H", 0.1667, 0.1667, 0.2608], ["H", 0.3333, 0.5, 0.2608], ["H", 0.5, 0.8333, 0.2608], ["H", 0.5, 0.3333, 0.2608], ["H", 0.6667, 0.6667, 0.2608], ["H", 0.8333, 0.0, 0.2608], ["H", 0.6667, 0.1667, 0.2608], ["H", 0.8333, 0.5, 0.2608], ["H", 0.0, 0.8333, 0.2608], ["H", 0.0, 0.3333, 0.2608], ["Ta", 0.7084, 0.5701, 0.7809], ["O", 0.2478, 0.7017, 0.8426], ["O", 0.4474, 0.7204, 0.9126], ["O", 0.4991, 0.4746, 0.6424], ["Al", 0.2146, 0.8717, 0.7712], ["Al", 0.4127, 0.4628, 0.7344], ["O", 0.2149, 0.0397, 0.9074], ["O", 0.5086, 0.9768, 0.9633], ["Ta", 0.1784, 0.4916, 0.8351], ["O", 0.6415, 0.9821, 0.6862], ["O", 0.8801, 0.8295, 0.918], ["O", 0.008, 0.4673, 0.854], ["O", 0.9529, 0.1408, 0.6883], ["O", 0.1651, 0.0921, 0.6957], ["Al", 0.0357, 0.2255, 0.7865], ["O", 0.4736, 0.8925, 0.7431], ["O", 0.3741, 0.5924, 0.7432], ["O", 0.8927, 0.6792, 0.7603], ["O", 0.3246, 0.172, 0.6441], ["Al", 0.5193, 0.8374, 0.9452], ["O", 0.1809, 0.3765, 0.9641], ["O", 0.9889, 0.5103, 0.9624], ["O", 0.8091, 0.8262, 0.693], ["O", 0.715, 0.3621, 0.8558], ["Ta", 0.5808, 0.2958, 0.8183], ["O", 0.2297, 0.0095, 0.7509], ["O", 0.2647, 0.2928, 0.748], ["Al", 0.9598, 0.3039, 0.6688], ["O", 0.3417, 0.7121, 0.6899], ["Al", 0.9955, 0.1511, 0.8599], ["Ta", 0.3746, 0.1049, 0.8819], ["O", 0.0838, 0.7377, 0.9163], ["O", 0.8115, 0.2732, 0.6937], ["O", 0.905, 0.1457, 0.8146], ["O", 0.928, 0.4351, 0.7422], ["O", 0.6598, 0.8067, 0.9623], ["Al", 0.8077, 0.6742, 0.6806], ["O", 0.0193, 0.0024, 0.9637], ["O", 0.7068, 0.162, 0.7557], ["O", 0.8634, 0.3187, 0.9081], ["O", 0.956, 0.6606, 0.6969], ["O", 0.6453, 0.3561, 0.9636], ["Ta", 0.997, 0.5418, 0.9216], ["Al", 0.2208, 0.5425, 0.6653], ["Al", 0.2757, 0.1636, 0.7699], ["O", 0.4338, 0.2107, 0.7906], ["O", 0.3624, 0.3756, 0.6984], ["Al", 0.7281, 0.047, 0.8288], ["O", 0.3508, 0.1965, 0.9633], ["O", 0.6392, 0.6081, 0.8661], ["O", 0.1874, 0.7261, 0.7461], ["O", 0.6601, 0.5021, 0.6918], ["O", 0.5744, 0.4859, 0.8154], ["O", 0.5171, 0.1922, 0.6906], ["Al", 0.4942, 0.839, 0.664], ["O", 0.9942, 0.9946, 0.8504], ["Ta", 0.5604, 0.0045, 0.7754], ["Ta", 0.8409, 0.1385, 0.9204], ["Ta", 0.9878, 0.6212, 0.7339], ["O", 0.3555, 0.3875, 0.9166], ["Ta", 0.6404, 0.4504, 0.8862], ["O", 0.618, 0.1327, 0.8188], ["O", 0.2602, 0.003, 0.8462], ["O", 0.03, 0.4909, 0.6475], ["O", 0.8502, 0.1621, 0.9617], ["O", 0.3609, 0.6788, 0.9647], ["O", 0.7434, 0.4185, 0.7933], ["O", 0.8335, 0.5252, 0.8988], ["O", 0.3976, 0.583, 0.8301], ["Ta", 0.5067, 0.3473, 0.6739], ["Al", 0.2536, 0.8495, 0.8276], ["O", 0.8328, 0.6682, 0.6432], ["Ta", 0.5929, 0.6815, 0.8328], ["Al", 0.7358, 0.7065, 0.9404], ["Al", 0.8512, 0.2527, 0.7312], ["O", 0.1528, 0.5095, 0.9134], ["O", 0.9934, 0.2126, 0.7456], ["Al", 0.1033, 0.9942, 0.8232], ["O", 0.8449, 0.6835, 0.9658], ["O", 0.6269, 0.5399, 0.9223], ["Al", 0.6437, 0.1504, 0.6722], ["O", 0.9903, 0.1354, 0.9026], ["O", 0.6405, 0.9199, 0.7977], ["O", 0.5177, 0.2669, 0.9088], ["O", 0.4616, 0.2784, 0.8561], ["O", 0.476, 0.4973, 0.9658], ["O", 0.0001, 0.005, 0.6435], ["O", 0.1224, 0.4097, 0.6948], ["Ta", 0.067, 0.9035, 0.9334], ["O", 0.1607, 0.8564, 0.9649], ["O", 0.5031, 0.9947, 0.6437], ["Ta", 0.3077, 0.5073, 0.9345], ["Al", 0.851, 0.3295, 0.8673], ["O", 0.6436, 0.3055, 0.6442], ["Al", 0.1611, 0.0205, 0.6602], ["Ta", 0.1364, 0.2376, 0.7101], ["O", 0.1678, 0.8707, 0.645], ["Al", 0.7988, 0.9627, 0.6751], ["O", 0.6572, 0.9679, 0.9152], ["O", 0.7327, 0.7399, 0.8012], ["O", 0.5752, 0.499, 0.7515], ["O", 0.3569, 0.6753, 0.6405], ["O", 0.6174, 0.8622, 0.853], ["O", 0.1081, 0.8442, 0.8049], ["Al", 0.3503, 0.7241, 0.7287], ["O", 0.1692, 0.3615, 0.6442], ["O", 0.1507, 0.3246, 0.8553], ["O", 0.1383, 0.1321, 0.7962], ["O", 0.4509, 0.9824, 0.8827], ["Al", 0.4915, 0.3524, 0.944], ["O", 0.6579, 0.8445, 0.644], ["O", 0.8251, 0.1764, 0.6429], ["Al", 0.5281, 0.8675, 0.886], ["O", 0.8141, 0.1465, 0.8648], ["O", 0.1237, 0.4126, 0.7978], ["O", 0.3639, 0.911, 0.795]]}, "structure_after_r2scan": {"lattice_angstrom": [[9.228, 5.328, 0.0], [-9.228, 5.328, 0.0], [0.0, 0.0, 45.142]], "sites_fractional": [["Si", 0.0029, 0.4965, 0.6099], ["Si", 0.1646, 0.8372, 0.6089], ["Si", 0.996, 0.998, 0.6066], ["Si", 0.1682, 0.3356, 0.6075], ["Si", 0.3362, 0.6668, 0.6041], ["Si", 0.3318, 0.1673, 0.6067], ["Si", 0.4994, 0.4953, 0.6065], ["Si", 0.6646, 0.8315, 0.607], ["Si", 0.4976, 0.9979, 0.6066], ["Si", 0.6621, 0.3277, 0.6075], ["Si", 0.8323, 0.6649, 0.6082], ["Si", 0.8297, 0.1664, 0.6061], ["C", 0.1652, 0.6672, 0.595], ["C", 0.3324, 0.0, 0.5935], ["C", 0.1648, 0.1667, 0.5935], ["C", 0.3341, 0.4986, 0.5923], ["C", 0.5007, 0.834, 0.5921], ["C", 0.499, 0.3303, 0.5924], ["C", 0.6656, 0.6652, 0.5937], ["C", 0.8306, 0.9991, 0.5935], ["C", 0.6636, 0.1641, 0.5927], ["C", 0.8339, 0.4963, 0.5955], ["C", 0.9977, 0.8317, 0.5932], ["C", 0.9994, 0.332, 0.5935], ["Si", 0.1651, 0.6666, 0.552], ["Si", 0.3331, 1.0, 0.5516], ["Si", 0.1663, 0.1669, 0.5515], ["Si", 0.3335, 0.4992, 0.551], ["Si", 0.5005, 0.8338, 0.5508], ["Si", 0.4998, 0.3324, 0.5511], ["Si", 0.6665, 0.6665, 0.5517], ["Si", 0.8328, 0.9996, 0.5514], ["Si", 0.6657, 0.1662, 0.5512], ["Si", 0.8339, 0.499, 0.5524], ["Si", 0.9996, 0.8328, 0.5517], ["Si", 0.9999, 0.3333, 0.5516], ["C", 0.1667, 0.5, 0.5375], ["C", 0.3333, 0.8333, 0.5375], ["C", 0.1667, 1.0, 0.5375], ["C", 0.3333, 0.3333, 0.5375], ["C", 0.5, 0.6667, 0.5375], ["C", 0.5, 0.1667, 0.5375], ["C", 0.6667, 0.5, 0.5375], ["C", 0.8333, 0.8333, 0.5375], ["C", 0.6667, 1.0, 0.5375], ["C", 0.8333, 0.3333, 0.5375], ["C", 0.0, 0.6667, 0.5375], ["C", 0.0, 0.1667, 0.5375], ["Si", 0.1667, 0.5, 0.4955], ["Si", 0.3333, 0.8333, 0.4955], ["Si", 0.1667, 1.0, 0.4955], ["Si", 0.3333, 0.3333, 0.4955], ["Si", 0.5, 0.6667, 0.4955], ["Si", 0.5, 0.1667, 0.4955], ["Si", 0.6667, 0.5, 0.4955], ["Si", 0.8333, 0.8333, 0.4955], ["Si", 0.6667, 1.0, 0.4955], ["Si", 0.8333, 0.3333, 0.4955], ["Si", 0.0, 0.6667, 0.4955], ["Si", 0.0, 0.1667, 0.4955], ["C", 0.1667, 0.6667, 0.4815], ["C", 0.3333, 0.0, 0.4815], ["C", 0.1667, 0.1667, 0.4815], ["C", 0.3333, 0.5, 0.4815], ["C", 0.5, 0.8333, 0.4815], ["C", 0.5, 0.3333, 0.4815], ["C", 0.6667, 0.6667, 0.4815], ["C", 0.8333, 0.0, 0.4815], ["C", 0.6667, 0.1667, 0.4815], ["C", 0.8333, 0.5, 0.4815], ["C", 0.0, 0.8333, 0.4815], ["C", 0.0, 0.3333, 0.4815], ["Si", 0.1667, 0.6667, 0.4397], ["Si", 0.3333, 0.0, 0.4397], ["Si", 0.1667, 0.1667, 0.4397], ["Si", 0.3333, 0.5, 0.4397], ["Si", 0.5, 0.8333, 0.4397], ["Si", 0.5, 0.3333, 0.4397], ["Si", 0.6667, 0.6667, 0.4397], ["Si", 0.8333, 0.0, 0.4397], ["Si", 0.6667, 0.1667, 0.4397], ["Si", 0.8333, 0.5, 0.4397], ["Si", 0.0, 0.8333, 0.4397], ["Si", 0.0, 0.3333, 0.4397], ["C", 1.0, 0.5, 0.4259], ["C", 0.1667, 0.8333, 0.4259], ["C", 0.0, 0.0, 0.4259], ["C", 0.1667, 0.3333, 0.4259], ["C", 0.3333, 0.6667, 0.4259], ["C", 0.3333, 0.1667, 0.4259], ["C", 0.5, 0.5, 0.4259], ["C", 0.6667, 0.8333, 0.4259], ["C", 0.5, 1.0, 0.4259], ["C", 0.6667, 0.3333, 0.4259], ["C", 0.8333, 0.6667, 0.4259], ["C", 0.8333, 0.1667, 0.4259], ["Si", 1.0, 0.5, 0.384], ["Si", 0.1667, 0.8333, 0.384], ["Si", 0.0, 0.0, 0.384], ["Si", 0.1667, 0.3333, 0.384], ["Si", 0.3333, 0.6667, 0.384], ["Si", 0.3333, 0.1667, 0.384], ["Si", 0.5, 0.5, 0.384], ["Si", 0.6667, 0.8333, 0.384], ["Si", 0.5, 1.0, 0.384], ["Si", 0.6667, 0.3333, 0.384], ["Si", 0.8333, 0.6667, 0.384], ["Si", 0.8333, 0.1667, 0.384], ["C", 0.1667, 0.6667, 0.37], ["C", 0.3333, 0.0, 0.37], ["C", 0.1667, 0.1667, 0.37], ["C", 0.3333, 0.5, 0.37], ["C", 0.5, 0.8333, 0.37], ["C", 0.5, 0.3333, 0.37], ["C", 0.6667, 0.6667, 0.37], ["C", 0.8333, 0.0, 0.37], ["C", 0.6667, 0.1667, 0.37], ["C", 0.8333, 0.5, 0.37], ["C", 0.0, 0.8333, 0.37], ["C", 0.0, 0.3333, 0.37], ["H", 0.1667, 0.6667, 0.3463], ["H", 0.3333, 0.0, 0.3463], ["H", 0.1667, 0.1667, 0.3463], ["H", 0.3333, 0.5, 0.3463], ["H", 0.5, 0.8333, 0.3463], ["H", 0.5, 0.3333, 0.3463], ["H", 0.6667, 0.6667, 0.3463], ["H", 0.8333, 0.0, 0.3463], ["H", 0.6667, 0.1667, 0.3463], ["H", 0.8333, 0.5, 0.3463], ["H", 0.0, 0.8333, 0.3463], ["H", 0.0, 0.3333, 0.3463], ["Si", 0.9968, 0.501, 0.9997], ["Si", 0.167, 0.8391, 0.0], ["Si", 0.0038, 0.0011, 0.0], ["Si", 0.1689, 0.3389, 0.0001], ["Si", 0.336, 0.6682, 0.0015], ["Si", 0.3372, 0.173, 0.9984], ["Si", 0.4979, 0.5004, 0.0014], ["Si", 0.6678, 0.8281, 0.0006], ["Si", 0.5012, 0.9982, 0.9987], ["Si", 0.6627, 0.3368, 0.9984], ["Si", 0.8368, 0.6685, 0.0014], ["Si", 0.8344, 0.1662, 1.0], ["C", 0.1667, 0.6684, 0.0124], ["C", 0.3366, 0.0035, 0.0127], ["C", 0.1679, 0.1701, 0.0129], ["C", 0.3331, 0.5019, 0.0151], ["C", 0.5032, 0.8337, 0.0143], ["C", 0.4997, 0.3356, 0.0148], ["C", 0.6677, 0.6652, 0.0145], ["C", 0.8338, 0.9988, 0.0129], ["C", 0.6676, 0.1686, 0.012], ["C", 0.8328, 0.4998, 0.0138], ["C", 0.0013, 0.8355, 0.015], ["C", 0.9995, 0.3347, 0.013], ["Si", 0.1663, 0.6669, 0.0554], ["Si", 0.3342, 0.0011, 0.0551], ["Si", 0.1672, 0.1674, 0.0553], ["Si", 0.3333, 0.4999, 0.0563], ["Si", 0.5008, 0.8335, 0.056], ["Si", 0.4998, 0.3335, 0.0558], ["Si", 0.6666, 0.6661, 0.0562], ["Si", 0.8332, 0.9994, 0.0556], ["Si", 0.6665, 0.1671, 0.0549], ["Si", 0.8328, 0.4994, 0.0556], ["Si", 0.0005, 0.834, 0.0562], ["Si", 0.9996, 0.3336, 0.0555], ["C", 0.1667, 0.5, 0.0696], ["C", 0.3333, 0.8333, 0.0696], ["C", 0.1667, 1.0, 0.0696], ["C", 0.3333, 0.3333, 0.0696], ["C", 0.5, 0.6667, 0.0696], ["C", 0.5, 0.1667, 0.0696], ["C", 0.6667, 0.5, 0.0696], ["C", 0.8333, 0.8333, 0.0696], ["C", 0.6667, 1.0, 0.0696], ["C", 0.8333, 0.3333, 0.0696], ["C", 0.0, 0.6667, 0.0696], ["C", 0.0, 0.1667, 0.0696], ["Si", 0.1667, 0.5, 0.1116], ["Si", 0.3333, 0.8333, 0.1116], ["Si", 0.1667, 1.0, 0.1116], ["Si", 0.3333, 0.3333, 0.1116], ["Si", 0.5, 0.6667, 0.1116], ["Si", 0.5, 0.1667, 0.1116], ["Si", 0.6667, 0.5, 0.1116], ["Si", 0.8333, 0.8333, 0.1116], ["Si", 0.6667, 1.0, 0.1116], ["Si", 0.8333, 0.3333, 0.1116], ["Si", 0.0, 0.6667, 0.1116], ["Si", 0.0, 0.1667, 0.1116], ["C", 0.1667, 0.6667, 0.1255], ["C", 0.3333, 0.0, 0.1255], ["C", 0.1667, 0.1667, 0.1255], ["C", 0.3333, 0.5, 0.1255], ["C", 0.5, 0.8333, 0.1255], ["C", 0.5, 0.3333, 0.1255], ["C", 0.6667, 0.6667, 0.1255], ["C", 0.8333, 0.0, 0.1255], ["C", 0.6667, 0.1667, 0.1255], ["C", 0.8333, 0.5, 0.1255], ["C", 0.0, 0.8333, 0.1255], ["C", 0.0, 0.3333, 0.1255], ["Si", 0.1667, 0.6667, 0.1673], ["Si", 0.3333, 0.0, 0.1673], ["Si", 0.1667, 0.1667, 0.1673], ["Si", 0.3333, 0.5, 0.1673], ["Si", 0.5, 0.8333, 0.1673], ["Si", 0.5, 0.3333, 0.1673], ["Si", 0.6667, 0.6667, 0.1673], ["Si", 0.8333, 0.0, 0.1673], ["Si", 0.6667, 0.1667, 0.1673], ["Si", 0.8333, 0.5, 0.1673], ["Si", 0.0, 0.8333, 0.1673], ["Si", 0.0, 0.3333, 0.1673], ["C", 1.0, 0.5, 0.1812], ["C", 0.1667, 0.8333, 0.1812], ["C", 0.0, 0.0, 0.1812], ["C", 0.1667, 0.3333, 0.1812], ["C", 0.3333, 0.6667, 0.1812], ["C", 0.3333, 0.1667, 0.1812], ["C", 0.5, 0.5, 0.1812], ["C", 0.6667, 0.8333, 0.1812], ["C", 0.5, 1.0, 0.1812], ["C", 0.6667, 0.3333, 0.1812], ["C", 0.8333, 0.6667, 0.1812], ["C", 0.8333, 0.1667, 0.1812], ["Si", 1.0, 0.5, 0.2231], ["Si", 0.1667, 0.8333, 0.2231], ["Si", 0.0, 0.0, 0.2231], ["Si", 0.1667, 0.3333, 0.2231], ["Si", 0.3333, 0.6667, 0.2231], ["Si", 0.3333, 0.1667, 0.2231], ["Si", 0.5, 0.5, 0.2231], ["Si", 0.6667, 0.8333, 0.2231], ["Si", 0.5, 1.0, 0.2231], ["Si", 0.6667, 0.3333, 0.2231], ["Si", 0.8333, 0.6667, 0.2231], ["Si", 0.8333, 0.1667, 0.2231], ["C", 0.1667, 0.6667, 0.2371], ["C", 0.3333, 0.0, 0.2371], ["C", 0.1667, 0.1667, 0.2371], ["C", 0.3333, 0.5, 0.2371], ["C", 0.5, 0.8333, 0.2371], ["C", 0.5, 0.3333, 0.2371], ["C", 0.6667, 0.6667, 0.2371], ["C", 0.8333, 0.0, 0.2371], ["C", 0.6667, 0.1667, 0.2371], ["C", 0.8333, 0.5, 0.2371], ["C", 0.0, 0.8333, 0.2371], ["C", 0.0, 0.3333, 0.2371], ["H", 0.1667, 0.6667, 0.2608], ["H", 0.3333, 0.0, 0.2608], ["H", 0.1667, 0.1667, 0.2608], ["H", 0.3333, 0.5, 0.2608], ["H", 0.5, 0.8333, 0.2608], ["H", 0.5, 0.3333, 0.2608], ["H", 0.6667, 0.6667, 0.2608], ["H", 0.8333, 0.0, 0.2608], ["H", 0.6667, 0.1667, 0.2608], ["H", 0.8333, 0.5, 0.2608], ["H", 0.0, 0.8333, 0.2608], ["H", 0.0, 0.3333, 0.2608], ["Ta", 0.703, 0.5351, 0.781], ["O", 0.2442, 0.6775, 0.8413], ["O", 0.4488, 0.7111, 0.9137], ["O", 0.4959, 0.4694, 0.642], ["Al", 0.2036, 0.8415, 0.7707], ["Al", 0.4048, 0.4328, 0.7345], ["O", 0.2022, 0.02, 0.9071], ["O", 0.5057, 0.9731, 0.9632], ["Ta", 0.1743, 0.4666, 0.834], ["O", 0.6353, 0.9713, 0.6863], ["O", 0.8616, 0.8143, 0.9183], ["O", 0.9983, 0.441, 0.8495], ["O", 0.9439, 0.1316, 0.6872], ["O", 0.1523, 0.0757, 0.6952], ["Al", 0.0217, 0.1948, 0.7845], ["O", 0.4745, 0.846, 0.7453], ["O", 0.3497, 0.5502, 0.743], ["O", 0.8911, 0.6443, 0.7611], ["O", 0.3199, 0.1666, 0.6437], ["Al", 0.5152, 0.831, 0.9465], ["O", 0.1815, 0.3716, 0.964], ["O", 0.9839, 0.4997, 0.9625], ["O", 0.8042, 0.8152, 0.693], ["O", 0.6989, 0.3235, 0.8557], ["Ta", 0.5676, 0.2604, 0.8178], ["O", 0.22, 0.9781, 0.75], ["O", 0.257, 0.2626, 0.747], ["Al", 0.9492, 0.2977, 0.669], ["O", 0.3407, 0.6945, 0.6902], ["Al", 0.0049, 0.1357, 0.8658], ["Ta", 0.3662, 0.0843, 0.8828], ["O", 0.0642, 0.7213, 0.9168], ["O", 0.7992, 0.2596, 0.6939], ["O", 0.8715, 0.1072, 0.8064], ["O", 0.9136, 0.4006, 0.7431], ["O", 0.6574, 0.8033, 0.9627], ["Al", 0.802, 0.6622, 0.6807], ["O", 0.0103, 0.996, 0.9636], ["O", 0.6923, 0.116, 0.7553], ["O", 0.8637, 0.2996, 0.9078], ["O", 0.9405, 0.6333, 0.6976], ["O", 0.6463, 0.3479, 0.9632], ["Ta", 0.9875, 0.5274, 0.9216], ["Al", 0.2171, 0.53, 0.6643], ["Al", 0.262, 0.1314, 0.7689], ["O", 0.4149, 0.1766, 0.7916], ["O", 0.351, 0.3583, 0.6976], ["Al", 0.7269, 0.0223, 0.83], ["O", 0.3502, 0.1969, 0.963], ["O", 0.634, 0.5897, 0.8646], ["O", 0.1812, 0.698, 0.7457], ["O", 0.6491, 0.4938, 0.6916], ["O", 0.5733, 0.4551, 0.8154], ["O", 0.5088, 0.1812, 0.6895], ["Al", 0.4896, 0.8288, 0.6638], ["O", 0.9938, 0.9848, 0.8502], ["Ta", 0.5566, 0.9599, 0.7772], ["Ta", 0.8399, 0.1245, 0.9227], ["Ta", 0.9801, 0.5869, 0.7334], ["O", 0.3563, 0.3867, 0.9163], ["Ta", 0.6327, 0.4302, 0.8838], ["O", 0.6038, 0.0935, 0.8188], ["O", 0.255, 0.9805, 0.8464], ["O", 0.0268, 0.4828, 0.6472], ["O", 0.8484, 0.1589, 0.963], ["O", 0.3571, 0.6734, 0.9648], ["O", 0.7262, 0.3731, 0.7916], ["O", 0.8313, 0.4997, 0.8945], ["O", 0.3986, 0.5627, 0.827], ["Ta", 0.5006, 0.3375, 0.6725], ["Al", 0.2501, 0.8283, 0.8273], ["O", 0.8306, 0.6628, 0.6434], ["Ta", 0.5923, 0.6726, 0.8308], ["Al", 0.7186, 0.6858, 0.9412], ["Al", 0.8342, 0.2196, 0.7306], ["O", 0.149, 0.5048, 0.9127], ["O", 0.9858, 0.1895, 0.744], ["Al", 0.0988, 0.9736, 0.8232], ["O", 0.8434, 0.6806, 0.9654], ["O", 0.6315, 0.5197, 0.921], ["Al", 0.6358, 0.139, 0.6712], ["O", 0.9926, 0.1193, 0.906], ["O", 0.6169, 0.8611, 0.8025], ["O", 0.5077, 0.2502, 0.9086], ["O", 0.4498, 0.2541, 0.8562], ["O", 0.4896, 0.5033, 0.9646], ["O", 0.9973, 0.9994, 0.643], ["O", 0.1125, 0.3988, 0.6941], ["Ta", 0.0491, 0.8888, 0.9339], ["O", 0.1557, 0.8527, 0.9643], ["O", 0.5013, 0.988, 0.6435], ["Ta", 0.3047, 0.5027, 0.9343], ["Al", 0.8487, 0.3124, 0.8671], ["O", 0.6374, 0.3, 0.6438], ["Al", 0.1567, 0.0124, 0.6593], ["Ta", 0.1279, 0.2239, 0.7091], ["O", 0.1663, 0.8646, 0.6446], ["Al", 0.7918, 0.9501, 0.675], ["O", 0.6551, 0.962, 0.9157], ["O", 0.7362, 0.7082, 0.8014], ["O", 0.5679, 0.4733, 0.7518], ["O", 0.3522, 0.6714, 0.6403], ["O", 0.6201, 0.8458, 0.8556], ["O", 0.1038, 0.8225, 0.8052], ["Al", 0.3391, 0.6898, 0.7289], ["O", 0.1744, 0.3591, 0.6436], ["O", 0.1512, 0.308, 0.8568], ["O", 0.1237, 0.1018, 0.7949], ["O", 0.4438, 0.9627, 0.8837], ["Al", 0.4946, 0.346, 0.9436], ["O", 0.6559, 0.8397, 0.6437], ["O", 0.8183, 0.1739, 0.6426], ["Al", 0.5281, 0.8549, 0.8871], ["O", 0.8274, 0.1335, 0.8634], ["O", 0.1184, 0.3805, 0.7976], ["O", 0.3562, 0.8821, 0.7938]]}, "definitions": "The barrier for holes is the channel's valence edge less the insulator's, and that for electrons is the insulator's conduction edge less the channel's. By our own rule, the glass's valence edge passes over one filled level for every 20 anions, which in oxides usually puts it 0.2 to 0.7 eV under the highest, and with nitrogen can put it further. Its conduction edge passes over up to as many empty levels that are spread over fewer than ten atoms.", "run_times": ["r²SCAN and HSE06 on the channel's crystal (8 atoms): 8 s on 16 vCPUs (Intel Xeon).", "melt, quench and vibrations of the glass with PET-MAD, 6 runs (110 atoms): 2,132 to 2,252 s each on 4 vCPUs (AMD EPYC).", "r²SCAN relaxation of the glass in the DFT code, 6 runs (110 atoms): 205 to 323 s each on 16 vCPUs (AMD EPYC, Intel Xeon).", "levels of the glass in the DFT code, once with HSE06 and twice with dielectric-dependent PBE0, 6 runs (110 atoms): 183 to 778 s each on 16 vCPUs (AMD EPYC, Intel Xeon).", "melt and quench of the insulator on the channel with PET-MAD, 10 runs (284 atoms): 673 to 5,491 s each on 16 vCPUs (AMD EPYC, Intel Xeon).", "r²SCAN relaxation of the stack in the DFT code, 10 runs (380 atoms): 177 to 389 s each on 16 vCPUs (AMD EPYC, Intel Xeon)."]}